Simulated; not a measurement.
{"formula": "Be2Si2As3P", "space_group": "C2", "property": "orbital make-up of the electronic states", "method": {"name": "r²SCAN, with Löwdin's projections of the states", "program": "our DFT code", "known_error": "In our tests on 61 crystals, our DFT code and VASP agreed within 0.05 eV on a centre and 1 point on a share nine times in ten, but another choice of orbitals often changes a share by 10 to 60% of itself, and typically moves a centre by 0.1 eV, or by 0.3 for an early metal's d and 0.7 for a metal's p."}, "notes": ["Our DFT code projects the states on free atoms' orbitals, made orthogonal by Löwdin's method, and our own script averages over energy, so counts and shares are approximate.", "A shell's centre is the mean energy of the middle 80% of its filled states, over all its element's atoms, and its marks are the means around their 10% and 90% points. Its count includes its share of the bonds, so a formally empty shell has one too.", "Energies are from the valence-band top, and states are counted down to −17 eV. A shell may have gaps between its marks, so its centre is a mean and needn't be a level. Weight in a distant band can pull a mark far out, and the centre too.", "The shares of the highest filled and the lowest empty state are means over any states that are degenerate with them. Those within 0.3 eV can differ, since a flatter band nearby can outweigh that state.", "The remaining notes are on the crystal's structure and ground state.", "The gap in r²SCAN is typically 20 to 30% too narrow, by our tests."], "caution": "Some of these results are doubtful; see the notes after them.", "values": {"filled_shells": {"Si 3p": {"electrons_per_atom": 2.4, "centre_eV": null, "lower_mark_eV": null, "upper_mark_eV": -1.8}, "As 4s": {"electrons_per_atom": 1.4, "centre_eV": -11.17, "lower_mark_eV": -12.9, "upper_mark_eV": -6.2}, "As 4p": {"electrons_per_atom": 3.6, "centre_eV": -3.2, "lower_mark_eV": -6.6, "upper_mark_eV": -1.0}, "P 3p": {"electrons_per_atom": 3.6, "centre_eV": -3.57, "lower_mark_eV": -6.9, "upper_mark_eV": -1.3}}, "shares_within_0.3_eV_of_the_valence_band_top_percent": {"As 4p": 60, "P 3p": 17, "Si 3p": 8, "As 4s": 1, "the rest": 15}, "shares_within_0.3_eV_of_the_conduction_band_bottom_percent": {"Si 3p": 29, "As 4s": 15, "As 4p": 10, "P 3p": 2, "the rest": 43}, "shares_of_the_highest_filled_state_percent": {"As 4p": 66, "P 3p": 13, "Si 3p": 6, "the rest": 14}, "shares_of_the_lowest_empty_state_percent": {"Si 3p": 32, "As 4s": 22, "As 4p": 5, "the rest": 41}}, "structure": {"cell": {"a": 11.766, "b": 5.283, "c": 5.275, "beta": 116.52}, "sites": [["Be", "4c", 0.1219, 0, 0.8638], ["Si", "4c", 0.1232, 0.5137, 0.379], ["As", "2a", 0, 0.242, 0], ["As", "4c", 0.25, 0.2576, 0.7682], ["P", "2b", 0, 0.7696, 0.5]], "relaxed_in": "r²SCAN", "starting_structure": "a calculated one from the Open Quantum Materials Database"}, "ground_state": {"method": "r²SCAN", "program": "our DFT code", "energy_above_hull_meV_per_atom": 4, "magnetic_order": "none"}, "notes_on_the_results": {"notes": ["Part of Si 3p lies far down, among the s bands, which pull its lower mark down to −11.4 eV, and can pull its centre too, which comes out at −4.81 eV, so neither is given as a value.", "The rest of the states lies in shells that aren't named, such as most elements' outer s, or in no orbital, as between the atoms. At the conduction-band bottom it is so large that the named shells are a poor description."]}, "run_times": {"this_property": ["Our DFT code, r²SCAN single point with density of states (8 atoms, 6×6×6 k-mesh, 12×12×12 k-mesh for the density of states): 16 s on 16 vCPUs (AMD EPYC)."]}}